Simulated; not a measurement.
{"formula": "Li2NpO4", "space_group": "Pnma", "property": "band gap", "method": {"name": "HSE06, without phonons or spin–orbit coupling", "program": "dft", "known_error": "We have no test on such magnets, and in our tests on four magnetic dioxides of actinides HSE06 missed the measured gap by 0.3 eV on average."}, "notes": ["Spin–orbit coupling, which is left out, splits a partly filled f shell, and may change this gap markedly.", "Coordinates of k are in the reciprocal axes of the conventional cell.", "The remaining notes are on the crystal's structure and ground state.", "A partly filled 5f shell has several states in r²SCAN, and a calculation can end in one that is up to 0.1 eV per atom above the lowest, with another gap and another ranking of the magnetic orders.", "The ground state's moments on neptunium are the spins alone, without the orbital moments that spin–orbit coupling brings. The real moments on neptunium, and their order, may be quite different, or they may vanish.", "r²SCAN puts the filled 5f levels of neptunium too high and the empty ones too low, so the real gap may be much wider than r²SCAN's, as it was by 1.5 to 2 eV in our tests of three dioxides.", "r²SCAN can choose the wrong magnetic order, or give one to a crystal that really has none."], "values": {"band_gap_eV": 3.69, "gap_type": "indirect, but nearly direct", "valence_top_at": "zone-boundary point k = (0, 0.5, 0)", "conduction_bottom_at": "Γ", "least_direct_gap_eV": 3.71, "least_direct_gap_at": "Γ", "band_gap_with_spin_orbit_eV": null}, "structure": {"cell": {"a": 10.429, "b": 6.014, "c": 5.096}, "sites": [["Li", "4a", 0, 0, 0], ["Li", "4c", 0.0755, 0.25, 0.4593], ["Np", "4c", 0.2609, 0.25, 0.0128], ["O", "4c", 0.1028, 0.25, 0.8251], ["O", "4c", 0.412, 0.25, 0.2167], ["O", "8d", 0.1638, 0.0127, 0.2653]], "relaxed_in": "r²SCAN", "starting_structure": "a guess, made by putting other elements into another crystal's structure, and relaxing or resizing it with learned potentials"}, "ground_state": {"method": "r²SCAN", "program": "dft", "energy_above_hull_meV_per_atom": 0, "band_gap_eV": 1.61, "band_gap_with_spin_orbit_eV": 1.36, "magnetic_order": "antiferromagnetic"}, "notes_on_the_results": {"notes": ["HSE06 with spin–orbit coupling isn't set up here for magnets. The change that the coupling makes in r²SCAN would leave a gap of 3.45 eV, but what it does to this partly filled shell there needn't hold in HSE06."]}, "run_times": {"this_property": ["HSE06 single point with band energies, 2 runs (28 atoms, 24 k-points, bands at 4 k-points, spin-polarised): 3.4 to 7.9 min each on 16 vCPUs.", "PBEsol+U single point, 2 runs (28 atoms, 8 k-points, spin-polarised): 20 to 36 s each on 4 vCPUs (Intel Xeon).", "PBEsol+U search for the lowest filling of the orbitals (28 atoms, 8 k-points, spin-polarised, light settings): 22 s on 4 vCPUs (Intel Xeon).", "Together these used 3.1 vCPU-hours."]}}